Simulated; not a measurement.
{"formula": "BaMg2In4Al", "space_group": "R-3m", "property": "Bader charges", "method": {"name": "r²SCAN, with Bader's analysis of the density", "program": "our DFT code", "known_error": "In our tests on over 100 crystals, our DFT code's and VASP's mean charges of an element differed by 0.01 e in the median, and by about 0.3 e at most, in perchlorates, where our DFT code's match a calculation with all the electrons."}, "notes": ["Sites are numbered by element in the order of the structure's list, and are given only where an element's atoms differ by 0.05 e or more.", "A Bader charge is not an oxidation state: in a salt it's usually smaller, and in an alloy it also counts how the atoms share the space.", "Our own script averages the atoms' charges, and gives any maximum of the density on a bond between two like atoms of a non-metal or metalloid to those atoms.", "Electrons between the atoms, as in an electride, count as an atom's unless the density has a maximum there."], "structure": {"cell": {"a": 5.041, "c": 29.694}, "sites": [["Ba", "3a", 0, 0, 0], ["Mg", "6c", 0, 0, 0.2344], ["In", "6c", 0, 0, 0.1306], ["In", "6c", 0, 0, 0.4051], ["Al", "3b", 0, 0, 0.5]], "relaxed_in": "r²SCAN", "starting_structure": "a calculated one from the Alexandria database"}, "values": {"mean_charges_e": {"Ba": 1.21, "Mg": 1.33, "In": -1.01, "Al": 0.16}, "charges_of_unlike_sites_e": {"In1": -0.79, "In2": -1.23}, "mean_basin_volumes_Å3": {"Ba": 31.3, "Mg": 10.2, "In": 36.7, "Al": 19.6}}, "ground_state": {"method": "r²SCAN", "program": "our DFT code", "energy_above_hull_meV_per_atom": 131, "magnetic_order": "none"}, "run_times": {"this_property": ["Our DFT code, r²SCAN single point with Bader charges (8 atoms, 400 k-points): 17 s on 4 vCPUs (Intel Xeon)."]}}